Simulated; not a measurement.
{"formula": "MnNi6As", "space_group": "P4/mmm", "property": "optical response and colour of a metal", "method": {"name": "r²SCAN", "program": "dft", "known_error": "In our tests on 21 metals, its reflectance near 633 nm missed the measured one by 4 percentage points in the median, but by 19 to 28 in copper, TiN and AuAl₂, and in an earlier test by 38 in VN."}, "notes": ["The spectrum is that of independent particles, without local fields or spin–orbit coupling. The free electrons' damping isn't calculated, but taken as 0.1 eV. The transitions between bands are smeared by 0.1 eV, and their lifetimes, which would smooth peaks and dips, are left out.", "A reflectance is a flat surface's at normal incidence, and the colour is that of its mirror reflection in daylight. They and ε are means over polarisations. The film is free-standing and has that mean ε, and the sunlight is AM1.5G. The sphere is far smaller than the wavelength, and a value for a range is a mean over photon energy.", "These are the figures of the magnetic order that is given, and can change much with that order. The plasma energy and colour can be far off if the moments are false.", "The lowest plasmon is taken as the first energy at which ε₁ rises through zero with an ε₂ under 2, or under 5 if that zero is sharp. The strongest peak of energy loss can lie far higher. Over 8 eV ε₁ often grazes zero, so the plasmon can be many eV wide, and another zero could have counted. Its energy hasn't been tested against measurement.", "The remaining notes are on the crystal's structure and ground state.", "r²SCAN can give a metal moments that are too large, or that the real one lacks, and can choose the wrong order."], "values": {"unscreened_plasma_energy_of_free_electrons_eV": 4.19, "least_unscreened_plasma_energy_over_polarisations_eV": 4.14, "polarisation_of_plasmon_and_onset": "none, as they are those of the mean ε", "lowest_plasmon_eV": 17.2, "interband_onset_eV": null, "reflectance_percent": {"450 nm": 57, "550 nm": 66, "633 nm": 63, "650 nm": 63}, "permittivity_at_633_nm": {"ε1": -5.7, "ε2": 30}, "interband_ε2": {"0.5 eV": 46, "0.75 eV": 47, "1 eV": 49, "1.25 eV": 44, "1.5 eV": 36, "2 eV": 29, "3 eV": 15, "5 eV": 7.3}, "plasmonic_quality_−ε1/ε2_at_633_nm": 0.19, "colour_CIELAB": {"L*": 84, "a*": -3, "b*": 6, "C*": 7}, "sunlight_absorbed_by_an_opaque_piece_percent": 36, "daylight_through_a_10_nm_film_percent": 17, "width_of_hyperbolic_range_eV": 0.0, "absorption_of_a_small_sphere_in_water_um2_per_um3": {"400 to 700 nm": 14, "700 to 1350 nm": 3.6}, "mean_interband_ε2_from_800_to_2500_nm": 44}, "structure": {"cell": {"a": 5.025, "c": 3.555}, "sites": [["Mn", "1a", 0, 0, 0], ["Ni", "2f", 0, 0.5, 0], ["Ni", "4k", 0.2493, 0.2493, 0.5], ["As", "1c", 0.5, 0.5, 0]], "relaxed_in": "r²SCAN", "starting_structure": "a calculated one from the Alexandria database"}, "ground_state": {"method": "r²SCAN", "program": "dft", "energy_above_hull_meV_per_atom": 32, "magnetic_order": "ferromagnetic"}, "notes_on_the_results": {"notes": ["The free electrons' plasma energy is 4.19 eV (4.1 across c and 4.3 along c). The mean ε₁ first rises through zero at 0.70 eV, but with an ε₂ of 51 that is too damped to count as a plasmon. The lowest zero that is sharp, or has little loss, is the plasmon at 17.20 eV.", "The mean ε₂ of the transitions between bands is already over 1 at 0.3 eV, the lowest energy that is looked at, so no onset is given. A clear window, in which it stays under 1 just above the plasmon, is looked for only where the plasmon lies under 5 eV.", "The absorption of a small sphere of it in water has no strong, clear peak between 0.5 and 5 eV, but rises to 63 μm² per μm³ by 5 eV. The sphere's plasmon needs ε₁ near −3.5 and a small ε₂.", "From 1.36 eV to 1.58 eV, ε₁ is negative for one polarisation and positive for another, and that is the widest of several such stretches. But to count as hyperbolic it has to be larger in size than ε₂ in both, and no such range is 0.05 eV wide. Within that stretch it comes nearest at 1.48 eV, where ε is 2.9 + 37i across c and −9.1 + 35i along c."]}, "run_times": {"this_property": ["r²SCAN single point with independent-particle optics (8 atoms, 980 k-points, 65 empty bands, k·p interpolation between the k-points, spin-polarised): 65 min on 4 vCPUs (AMD EPYC)."]}}